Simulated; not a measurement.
{"formula": "Zr4TaRu5", "space_group": "P4/mmm", "property": "Bader charges", "method": {"name": "r²SCAN, with Bader's analysis of the density", "program": "our DFT code", "known_error": "In our tests on over 100 crystals, our DFT code's and VASP's mean charges of an element differed by 0.01 e in the median, and by about 0.3 e at most, in perchlorates, where our DFT code's match a calculation with all the electrons."}, "notes": ["Sites are numbered by element in the order of the structure's list, and are given only where an element's atoms differ by 0.05 e or more.", "A Bader charge is not an oxidation state: in a salt it's usually smaller, and in an alloy it also counts how the atoms share the space.", "Our own script averages the atoms' charges, and gives any maximum of the density on a bond between two like atoms of a non-metal or metalloid to those atoms.", "Electrons between the atoms, as in an electride, count as an atom's unless the density has a maximum there.", "The values leave out spin–orbit coupling."], "values": {"mean_charges_e": {"Zr": 1.54, "Ta": 1.23, "Ru": -1.48}, "charges_of_unlike_sites_e": {"Ru1": -1.56, "Ru2": -1.36, "Ru3": -1.56}, "mean_basin_volumes_Å3": {"Zr": 13.0, "Ta": 13.9, "Ru": 20.8}}, "structure": {"cell": {"a": 3.236, "c": 16.208}, "sites": [["Zr", "2g", 0, 0, 0.1983], ["Zr", "2g", 0, 0, 0.3993], ["Ta", "1a", 0, 0, 0], ["Ru", "1d", 0.5, 0.5, 0.5], ["Ru", "2h", 0.5, 0.5, 0.0935], ["Ru", "2h", 0.5, 0.5, 0.2975]], "relaxed_in": "r²SCAN", "starting_structure": "a calculated one from the Alexandria database"}, "ground_state": {"method": "r²SCAN", "program": "our DFT code", "energy_above_hull_meV_per_atom": 19, "magnetic_order": "none"}, "run_times": {"this_property": ["Our DFT code, r²SCAN single point with Bader charges (10 atoms, 484 k-points): 26 s on 4 vCPUs (AMD EPYC)."]}}